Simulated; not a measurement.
{"title": "H₂O breaking the Ge–Ge dimer bond of (*Ge)₂(*GeH)Ge(SH), with a second H₂O as the proton's relay, on Ge(100)-(2×1), with one SH and one H on each dimer, and every SH on the same side of the row, at site 2", "sort": "cleavage of a dimer bond", "process": "chemical etching, by neutral molecules or atoms in a vacuum, with no ions, light or solvent", "equation": "(*Ge)₂(*GeH)Ge(SH) + H₂O(g) + H₂O(g) → (*Ge)₂Ge(OH)(SH) + *GeH₂ + H₂O(g)", "notation": "A star marks an atom that is bound to the rest of the solid, a dot a dangling bond, and (g) one molecule or atom in the gas.", "surface": "Ge(100)-(2×1), with one SH and one H on each dimer, and every SH on the same side of the row.", "molecules": ["H₂O, water"], "series": [{"series": "A molecule breaks one of a surface atom's bonds (the proton's relay: H₂O; the surface: Ge(100)-(2×1), with one SH and one H on each dimer, and every SH on the same side of the row; the site: 2; the bond: to *GeH (a dimer bond); the atom's end groups: (SH); the atom's bonds to the solid: 3)", "what_changes": "the etchant", "here": "H₂O"}, {"series": "A molecule breaks one of a surface atom's bonds (the etchant: H₂O; the surface: Ge(100)-(2×1), with one SH and one H on each dimer, and every SH on the same side of the row; the site: 2; the bond: to *GeH (a dimer bond); the atom's end groups: (SH); the atom's bonds to the solid: 3)", "what_changes": "the proton's relay", "here": "H₂O"}, {"series": "A molecule breaks one of a surface atom's bonds (the etchant: H₂O; the proton's relay: H₂O; the surface: Ge(100)-(2×1), with one SH and one H on each dimer, and every SH on the same side of the row; the site: 2; the atom's end groups: (SH); the atom's bonds to the solid: 3; the kind of bond: one to the solid)", "what_changes": "the bond", "here": "to *GeH (a dimer bond)"}, {"series": "A molecule breaks one of a surface atom's bonds (the etchant: H₂O; the proton's relay: H₂O; the atom's end groups: (SH); the atom's bonds to the solid: 3; the kind of bond: one to the solid)", "what_changes": "the surface and its site, and where an atom has unlike bonds the one that breaks", "here": "Ge(100)-(2×1), with one SH and one H on each dimer, and every SH on the same side of the row; site 2; (*Ge)₂(*GeH)Ge(SH); bond to *GeH (a dimer bond)"}], "method": {"slab": "The slab was cut from the bulk crystal, with 7 atomic layers and an H-capped back. The lowest 2 layers and their H are held. The best arrangements from annealing with the learned potential PET-MAD-S were at most 0.01 eV lower in DFT. For this record DFT relaxed all but the 32 held atoms of the slab's 84 (Ge₅₆H₂₄S₄), in a periodic cell of 11.31 by 11.31 Å at 90° (1.28 nm²) that is 27.5 Å high.", "dft": "Plane-wave PAW DFT, with a cutoff of 540 eV (around which the plane waves fade out), a 2×2 mesh of k-points shifted from Γ by 0.5 and 0.5 of a step, Gaussian smearing of 0.01 eV and a dipole correction. Each gas is one molecule in a box, at the same cutoff. Structures were converged on r²SCAN+rVV10's own forces, to 0.03 eV/Å unless a doubt says otherwise, by our optimiser, in which a learned potential only chooses the next point. Each energy is then a single point with a search for lower electronic states, magnetic ones included. The values in HSE06-D3(BJ), rev-vdW-DF2, RPBE and ωB97M-V are such single points on r²SCAN+rVV10's structures, and not those methods' own minima or saddles. RPBE has no dispersion term, so can put a state that dispersion binds, as it does a large adsorbed molecule, far too high.", "search": "Paths were searched with the potential PET-MAD (PET-MAD-S 1.6, learned from r²SCAN without spin), with D3(BJ) added. From 1 choice of reacting atoms it relaxed 223 poses with the bonds half made, tried to climb from 28 of them to saddles, and drove the bonds from 16 other starts, and found 14 paths, repeats included. 5 of the lowest paths were then tried in DFT. The record gives one that runs downhill from the gas if there is one, and otherwise the lowest, preferring those without side reactions. Each saddle has a negative curvature in DFT, and was followed down on both sides. A lower path, or another reaction altogether, may exist. Any barrier between the gas and the path's start wasn't searched for in DFT. Beside those counts, a second search from 40 new starts, with another learned potential, offered DFT two further paths. The lowest product was also sought by a second search, from new starts.", "zero_point_terms": "They are harmonic, from the vibrations of 15 atoms at and around the reacting bonds, with all the others held.", "warnings": "The optimiser's points go through the program's interface for dynamics, which can warn of a trajectory's energy whenever the search jumps to an unrelated structure. A real change of electronic state at a given structure shows against its single point, and is then listed as a doubt."}, "known_errors": ["Where 17 saddles from the same search were set against experiments, mostly for small molecules on silicon and metals, r²SCAN+rVV10's energy from the gas was off by 0.38 eV on average (70% of their mean size), and too low in 16. Against seven measured activation energies of eliminations from silanes, halodisilanes and germanes in the gas, r²SCAN+rVV10 with zero-point terms was off by 0.18 eV on average (8%), and missed our mark on the changes between like reactions (0.28 eV off, or about 100% of their mean size). On those molecules ωB97M-V (7%) and CCSD(T) (5%) met our marks. The highest step of one atom's removal didn't predict the measured activation energies of eight whole etches of Si and SiO₂, and missed our mark. Three of those, all by halogens or their atoms, had a stage for which no path to a stable product was found, and the other five were off by 0.8 eV on average (about 80%).", "In a random 44 steps with a whole barrier, a harder search from another seed moved that by a mean 0.04 eV (3%), and lowered no highest saddle by over 0.05 eV, but in two it found only a barrier 0.3 or 0.5 eV (5 or 48%) higher. Of eight with a partial or stray path, it lowered one by 1.05 eV (75% of those barriers' mean). Of 11 with no barrier, it gave a saddle in one. ", "Energies are electronic ones, extrapolated to no smearing, with no zero-point, thermal or entropy terms and no spin–orbit coupling. They hold for this slab and coverage, and the slab's size wasn't varied for this case."], "reacting_bonds": {"mechanism_searched": "The reacting Ge atom gains OH, and the Ge atom from which it parts gains H. The proton goes by way of a second H₂O, which takes it and gives up one of its own.", "site_and_mechanism": "by a relay", "bonds_to_form": ["Ge49–O85", "O88–H86", "Ge52–H89"], "bonds_to_break": ["O85–H86", "O88–H89", "Ge49–Ge52"]}, "outcome": "Two saddles were found on the path.", "values": [{"quantity": "barrier", "definition": "The energy of saddle 1 less that of the adsorbed complex. It's the path's largest rise from a minimum to a later saddle. The path itself starts 0.32 eV above the latter, and no barrier between those two was calculated. Each method takes its own largest such value, among the sound states that it calculated, so in HSE06-D3(BJ), rev-vdW-DF2, RPBE and ωB97M-V it's from the adsorbed complex to saddle 2.", "eV": {"r²SCAN+rVV10": 1.46, "HSE06-D3(BJ)": 1.5, "rev-vdW-DF2": 1.32, "RPBE": 1.58, "ωB97M-V": 1.58}, "agreement": "The slab's 4 methods with dispersion span 0.26 eV, or 18% of r²SCAN+rVV10's value.", "zero_point_term_to_add_eV": {"r²SCAN+rVV10": -0.04}}, {"quantity": "saddle's energy from the gas", "definition": "The energy of saddle 1 less that of the reactants apart. It's negative where the saddle lies below the gas's level. Each method takes its own largest such value, among the sound states that it calculated, so in HSE06-D3(BJ), rev-vdW-DF2, RPBE and ωB97M-V it's from the reactants apart to saddle 2.", "eV": {"r²SCAN+rVV10": 0.4, "HSE06-D3(BJ)": 0.53, "rev-vdW-DF2": 0.39, "RPBE": 1.4, "ωB97M-V": 0.57}, "agreement": "The slab's 4 methods with dispersion agree on the sign, and span 0.18 eV, or 45% of r²SCAN+rVV10's value. RPBE, without dispersion, has the same sign as r²SCAN+rVV10.", "zero_point_term_to_add_eV": {"r²SCAN+rVV10": 0.15}}, {"quantity": "reverse barrier", "definition": "The energy of saddle 1 less that of the path's end. It's the largest such rise on the way back from the path's end. Each method takes its own largest such value, among the sound states that it calculated, so in HSE06-D3(BJ), rev-vdW-DF2, RPBE and ωB97M-V it's from the path's end to saddle 2.", "eV": {"r²SCAN+rVV10": 0.84, "HSE06-D3(BJ)": 0.81, "rev-vdW-DF2": 0.65, "RPBE": 0.67, "ωB97M-V": 1.1}, "agreement": "The slab's 4 methods with dispersion span 0.45 eV, or 54% of r²SCAN+rVV10's value.", "zero_point_term_to_add_eV": {"r²SCAN+rVV10": 0.05}}, {"quantity": "largest rise", "definition": "Each method's own largest rise from one state to a later one, between the reactants and the products, among the states that it calculated. In r²SCAN+rVV10 it's from the adsorbed complex to saddle 1.", "eV": {"r²SCAN+rVV10": 1.46, "HSE06-D3(BJ)": 1.5, "rev-vdW-DF2": 1.32, "RPBE": 1.58, "ωB97M-V": 1.58}, "agreement": "The slab's 4 methods with dispersion span 0.26 eV, or 18% of r²SCAN+rVV10's value.", "zero_point_term_to_add_eV": {"r²SCAN+rVV10": -0.04}}, {"quantity": "adsorption energy", "definition": "The energy of the adsorbed complex less that of the reactants apart. It's negative where the gas binds, before it reacts. Only places near the reacting sites were searched.", "eV": {"r²SCAN+rVV10": -1.07, "HSE06-D3(BJ)": -0.96, "rev-vdW-DF2": -0.93, "RPBE": -0.18, "ωB97M-V": -1.01}, "agreement": "The slab's 4 methods with dispersion agree on the sign, and span 0.14 eV, or 13% of r²SCAN+rVV10's value. RPBE, without dispersion, has the same sign as r²SCAN+rVV10.", "zero_point_term_to_add_eV": {"r²SCAN+rVV10": 0.19}}, {"quantity": "reaction energy"}, {"quantity": "reaction energy before anything leaves"}, {"quantity": "desorption energy of what leaves", "definition": "The energy of the products apart less that of the path's end. It includes the surface's relaxation afterwards, and no barrier to it was searched for.", "eV": {"r²SCAN+rVV10": 0.39, "HSE06-D3(BJ)": 0.34, "rev-vdW-DF2": 0.34, "RPBE": -0.07, "ωB97M-V": 0.38}, "agreement": "The slab's 4 methods with dispersion agree on the sign, and span 0.05 eV, or 13% of r²SCAN+rVV10's value. RPBE, without dispersion, has the opposite sign to r²SCAN+rVV10.", "zero_point_term_to_add_eV": {"r²SCAN+rVV10": -0.1}}], "rate_constants": {"about": "log₁₀ of rates in s⁻¹ over one saddle at one site, by harmonic transition-state theory. Each takes its method's energies, and r²SCAN+rVV10's quantum vibrations of the atoms that the zero-point terms cover, with those under 50 cm⁻¹ raised to that. The spread is that of the methods with dispersion. It isn't the whole error, since tunnelling, other paths, anharmonic motion and the other atoms' entropy are left out. None is given where a barrier is too low for the theory, or from a molecule that the method binds by under 3kT. They haven't been checked against measurements, and aren't rates of growth or etching.", "tables": [{"of": "From the adsorbed complex over saddle 1. The molecule can desorb instead, so this doesn't rank gases by how readily they react. In HSE06-D3(BJ) and rev-vdW-DF2 another of the path's rises is larger, so there the step can be slower than this.", "rates": [{"celsius": 25, "log10_per_second": {"r²SCAN+rVV10": -12.0, "HSE06-D3(BJ)": -11.9, "rev-vdW-DF2": -8.1, "RPBE": null, "ωB97M-V": -13.6}, "spread_in_decades": 5.5}, {"celsius": 250, "log10_per_second": {"r²SCAN+rVV10": -1.8, "HSE06-D3(BJ)": -1.8, "rev-vdW-DF2": 0.4, "RPBE": null, "ωB97M-V": -2.7}, "spread_in_decades": 3.1}, {"celsius": 600, "log10_per_second": {"r²SCAN+rVV10": 3.6, "HSE06-D3(BJ)": 3.6, "rev-vdW-DF2": 4.9, "RPBE": null, "ωB97M-V": 3.0}, "spread_in_decades": 1.9}]}, {"of": "Backwards from the path's end over saddle 1. The molecule can desorb instead, so this doesn't rank gases by how readily they react. In HSE06-D3(BJ) and rev-vdW-DF2 another of the path's rises is larger, so there the step can be slower than this.", "rates": [{"celsius": 25, "log10_per_second": {"r²SCAN+rVV10": -2.9, "HSE06-D3(BJ)": -1.8, "rev-vdW-DF2": 1.9, "RPBE": null, "ωB97M-V": -6.8}, "spread_in_decades": 8.7}, {"celsius": 250, "log10_per_second": {"r²SCAN+rVV10": 3.5, "HSE06-D3(BJ)": 4.2, "rev-vdW-DF2": 6.3, "RPBE": null, "ωB97M-V": 1.3}, "spread_in_decades": 5.0}, {"celsius": 600, "log10_per_second": {"r²SCAN+rVV10": 6.9, "HSE06-D3(BJ)": 7.3, "rev-vdW-DF2": 8.6, "RPBE": null, "ωB97M-V": 5.6}, "spread_in_decades": 3.0}]}]}, "notes": ["A separate search over sites and conformers found no product of this equation alone that lies more than 0.05 eV below this path's."], "states": {"about": "All of these are r²SCAN+rVV10's, unless a key names another method. An atom's number is its place in the cell, and a bonded neighbour is any atom within about 1.3 times the sum of the covalent radii, which at a saddle can be a mere contact. Energies count from the surface before the step, with any arriving gas far away. An imaginary wavenumber is from DFT's curvature along a direction that the optimiser's model gave, so its size is a lower limit. Stiff vibrations are the harmonic ones above 1300 cm⁻¹, of the atoms around the reacting bonds alone. Bader's charges are left out where their basins were doubtful, and on a slab with covalent bonds between like atoms, where their signs can mislead. Löwdin's are on another scale, and are too positive by the electrons that their orbitals miss, as their mean shows. A slab's gap and edges are those of the whole thin slab at its k-points, surface states and underside included, so they aren't the material's own. Those points omit Γ, so they can overstate even the slab's gap, and serve only to compare states. Where a molecule has no bound empty level, its LUMO is a state of its box. The dipole is the whole cell's, and is positive where its positive end is on top.", "in_order": [{"state": "the surface before the step", "is": "a minimum", "lengths_Å": {"Ge49–Ge52": 2.5}, "stiff_vibrations_per_cm": [2068, 2658], "bonded_neighbours_Å": {"Ge49": "S73 2.26, Ge42 2.45, Ge41 2.46, Ge52 2.50", "Ge52": "H78 1.54, Ge44 2.44, Ge45 2.44, Ge49 2.50"}, "loewdin_charges_e": {"Ge49": 0.19, "Ge52": 0.1, "mean of all atoms": 0.03}, "gap_eV": {"r²SCAN+rVV10": 1.38, "HSE06-D3(BJ)": 1.78}, "band_edges_from_the_vacuum_eV": {"r²SCAN+rVV10": {"highest_filled": -5.39, "lowest_empty": -4.02}, "HSE06-D3(BJ)": {"highest_filled": -5.61, "lowest_empty": -3.83}}, "dipole_e_Å": -0.36}, {"state": "the first arriving gas", "is": "a molecule of H₂O", "lengths_Å": {"O85–H86": 0.96}, "stiff_vibrations_per_cm": [1642, 3811, 3913], "bonded_neighbours_Å": {"O85": "H86 0.96, H87 0.96", "H86": "O85 0.96"}, "loewdin_charges_e": {"O85": -0.73, "H86": 0.43, "mean of all atoms": 0.04}, "homo_lumo_gap_eV": {"r²SCAN+rVV10": 7.22, "HSE06-D3(BJ)": 7.97}}, {"state": "the second arriving gas", "is": "a molecule of H₂O", "lengths_Å": {"O88–H89": 0.96}, "stiff_vibrations_per_cm": [1642, 3811, 3913], "bonded_neighbours_Å": {"O88": "H89 0.96, H90 0.96", "H89": "O88 0.96"}, "loewdin_charges_e": {"O88": -0.73, "H89": 0.43, "mean of all atoms": 0.04}, "homo_lumo_gap_eV": {"r²SCAN+rVV10": 7.22, "HSE06-D3(BJ)": 7.97}}, {"state": "the adsorbed complex", "is": "a minimum off the path, the lowest that was found with the gas whole, which may lie at another site", "energy_eV": -1.07, "lengths_Å": {"O88–H86": 1.87, "O85–H86": 0.98, "O88–H89": 0.97, "H89–S81": 2.41, "O85–H76": 2.03}, "stiff_vibrations_per_cm": [1631, 1655, 2077, 2600, 3538, 3627, 3687, 3782], "bonded_neighbours_Å": {"H76": "S75 1.36", "S81": "H82 1.35, Ge55 2.26", "O85": "H87 0.96, H86 0.98", "H86": "O85 0.98", "O88": "H89 0.97, H90 0.97", "H89": "O88 0.97"}, "loewdin_charges_e": {"H76": 0.18, "S81": -0.24, "O85": -0.72, "H86": 0.41, "O88": -0.71, "H89": 0.39, "mean of all atoms": 0.03}, "gap_eV": {"r²SCAN+rVV10": 1.4, "HSE06-D3(BJ)": 1.8}, "dipole_e_Å": -0.27}, {"state": "the path's start", "is": "a minimum", "energy_eV": -0.75, "lengths_Å": {"Ge49–O85": 3.41, "O88–H86": 1.85, "Ge52–H89": 4.08, "O85–H86": 0.98, "O88–H89": 0.96, "Ge49–Ge52": 2.53}}, {"state": "saddle 1", "is": "a saddle", "energy_eV": 0.4, "lengths_Å": {"Ge49–O85": 2.01, "O88–H86": 1.51, "Ge52–H89": 2.87, "O85–H86": 1.03, "O88–H89": 0.97, "Ge49–Ge52": 3.5}, "angles_deg": {"H86–O85–Ge49": 109, "Ge52–Ge49–O85": 61, "O85–H86–O88": 168, "H89–O88–H86": 99, "O88–H89–Ge52": 130, "Ge49–Ge52–H89": 73}, "imaginary_wavenumber_per_cm": 94, "stiff_vibrations_per_cm": [1555, 1645, 1859, 2548, 2645, 3331, 3440, 3703], "bonded_neighbours_Å": {"Ge49": "O85 2.01, S73 2.24, Ge41 2.44, Ge42 2.50", "Ge52": "H78 1.58, Ge45 2.44, Ge44 2.48", "O85": "H87 0.99, H86 1.03, Ge49 2.01", "H86": "O85 1.03", "O88": "H89 0.97, H90 0.98", "H89": "O88 0.97"}, "loewdin_charges_e": {"Ge49": 0.48, "Ge52": -0.19, "O85": -0.6, "H86": 0.39, "O88": -0.66, "H89": 0.41, "mean of all atoms": 0.03}, "gap_eV": {"r²SCAN+rVV10": 1.34, "HSE06-D3(BJ)": 1.74}, "dipole_e_Å": -0.07}, {"state": "intermediate 1", "is": "a minimum", "energy_eV": 0.16, "lengths_Å": {"Ge49–O85": 1.95, "O88–H86": 1.41, "Ge52–H89": 2.79, "O85–H86": 1.06, "O88–H89": 0.97, "Ge49–Ge52": 4.46}}, {"state": "saddle 2", "is": "a saddle", "energy_eV": 0.36, "lengths_Å": {"Ge49–O85": 1.84, "O88–H86": 1.02, "Ge52–H89": 1.85, "O85–H86": 1.51, "O88–H89": 1.22, "Ge49–Ge52": 4.3}, "angles_deg": {"H86–O85–Ge49": 125, "Ge52–Ge49–O85": 45, "O85–H86–O88": 159, "H89–O88–H86": 93, "O88–H89–Ge52": 165, "Ge49–Ge52–H89": 67}, "imaginary_wavenumber_per_cm": 742, "stiff_vibrations_per_cm": [1447, 1657, 1947, 2648, 2719, 3505, 3564], "bonded_neighbours_Å": {"Ge49": "O85 1.84, S73 2.24, Ge41 2.43, Ge42 2.46", "Ge52": "H78 1.56, H89 1.85, Ge45 2.46, Ge44 2.48", "O85": "H87 0.97, Ge49 1.84", "H86": "O88 1.02", "O88": "H90 0.98, H86 1.02, H89 1.22", "H89": "O88 1.22, Ge52 1.85"}, "loewdin_charges_e": {"Ge49": 0.58, "Ge52": -0.09, "O85": -0.7, "H86": 0.4, "O88": -0.57, "H89": 0.23, "mean of all atoms": 0.03}, "gap_eV": {"r²SCAN+rVV10": 1.47, "HSE06-D3(BJ)": 1.87}, "dipole_e_Å": -0.14}, {"state": "the path's end", "is": "a minimum", "energy_eV": -0.45, "lengths_Å": {"Ge49–O85": 1.82, "O88–H86": 0.97, "Ge52–H89": 1.52, "O85–H86": 1.8, "O88–H89": 2.71, "Ge49–Ge52": 4.35}, "stiff_vibrations_per_cm": [1635, 2026, 2146, 2646, 3541, 3734, 3775], "bonded_neighbours_Å": {"Ge49": "O85 1.82, S73 2.24, Ge41 2.43, Ge42 2.45", "Ge52": "H89 1.52, H78 1.55, Ge44 2.43, Ge45 2.44", "O85": "H87 0.97, Ge49 1.82", "H86": "O88 0.97", "O88": "H90 0.96, H86 0.97", "H89": "Ge52 1.52"}, "loewdin_charges_e": {"Ge49": 0.6, "Ge52": 0.21, "O85": -0.71, "H86": 0.39, "O88": -0.73, "H89": -0.01, "mean of all atoms": 0.03}, "gap_eV": {"r²SCAN+rVV10": 1.48, "HSE06-D3(BJ)": 1.9}, "dipole_e_Å": -0.28}, {"state": "the surface after the step", "is": "a minimum", "lengths_Å": {"Ge49–O85": 1.81, "Ge52–H89": 1.53, "Ge49–Ge52": 4.33}, "stiff_vibrations_per_cm": [2007, 2113, 2646, 3790], "bonded_neighbours_Å": {"Ge49": "O85 1.81, S73 2.24, Ge42 2.43, Ge41 2.44", "Ge52": "H89 1.53, H78 1.55, Ge45 2.43, Ge44 2.43", "O85": "H87 0.96, Ge49 1.81", "H89": "Ge52 1.53"}, "loewdin_charges_e": {"Ge49": 0.62, "Ge52": 0.22, "O85": -0.73, "H89": -0.02, "mean of all atoms": 0.03}, "gap_eV": {"r²SCAN+rVV10": 1.49, "HSE06-D3(BJ)": 1.9}, "band_edges_from_the_vacuum_eV": {"r²SCAN+rVV10": {"highest_filled": -5.28, "lowest_empty": -3.78}, "HSE06-D3(BJ)": {"highest_filled": -5.49, "lowest_empty": -3.59}}, "dipole_e_Å": -0.28}, {"state": "the leaving gas", "is": "a molecule of H₂O", "lengths_Å": {"O88–H86": 0.96}, "stiff_vibrations_per_cm": [1642, 3810, 3913], "bonded_neighbours_Å": {"H86": "O88 0.96", "O88": "H86 0.96, H90 0.96"}, "loewdin_charges_e": {"H86": 0.43, "O88": -0.73, "mean of all atoms": 0.04}, "homo_lumo_gap_eV": {"r²SCAN+rVV10": 7.22, "HSE06-D3(BJ)": 7.97}}]}, "structures": {"about": "Positions in Å of the reacting groups and the atoms that hold them, with the vacuum along +z. The minima and saddles are r²SCAN+rVV10's. The slab is periodic in its plane, so two bonded atoms may be printed a cell apart.", "the path's start": "Ge41 4.32 4.16 13.99; Ge42 7.15 6.99 13.96; Ge44 6.99 1.50 14.07; Ge45 9.81 4.32 14.01; Ge49 6.17 5.16 15.25; Ge52 7.96 3.38 15.32; S73 5.40 6.12 17.14; H78 8.44 3.03 16.73; O85 5.92 2.65 17.54; H86 6.47 3.17 18.16; H87 5.04 2.60 17.94; O88 7.39 4.46 19.09; H89 8.34 4.60 19.19; H90 7.07 5.24 18.61", "saddle 1": "Ge41 4.21 4.13 13.90; Ge42 7.18 6.95 14.02; Ge44 7.09 1.59 14.10; Ge45 9.84 4.21 14.03; Ge49 5.64 5.48 15.33; Ge52 8.27 3.19 15.58; S73 4.64 7.14 16.46; H78 9.27 2.13 16.21; O85 5.75 4.30 16.96; H86 6.40 4.71 17.64; H87 4.86 4.12 17.34; O88 7.58 5.28 18.39; H89 8.29 4.77 17.98; H90 7.78 6.21 18.16", "saddle 2": "Ge41 4.19 4.18 13.89; Ge42 7.16 6.95 14.01; Ge44 7.10 1.56 14.12; Ge45 9.85 4.22 13.99; Ge49 5.58 5.57 15.30; Ge52 8.76 2.69 15.57; S73 4.66 7.17 16.56; H78 9.84 1.57 15.41; O85 6.15 4.38 16.60; H86 7.30 4.61 17.54; H87 5.36 3.95 16.99; O88 8.25 4.55 17.92; H89 8.61 3.75 17.08; H90 8.65 5.44 17.78", "the path's end": "Ge41 4.21 4.18 13.91; Ge42 7.16 7.02 14.01; Ge44 7.02 1.46 14.03; Ge45 9.88 4.30 14.09; Ge49 5.66 5.56 15.28; Ge52 8.78 2.52 15.34; S73 4.66 6.95 16.72; H78 9.87 1.43 15.26; O85 6.56 4.37 16.32; H86 7.96 5.04 17.21; H87 5.93 3.89 16.89; O88 8.85 5.35 17.45; H89 8.51 2.74 16.82; H90 8.73 6.20 17.90"}, "run_times": ["search for the step's paths with the learned potential PET-MAD and D3(BJ) (90 atoms): 3,701 s on 16 vCPUs (Intel Xeon).", "starts for a second search with the learned potential PET-MAD and D3(BJ) (90 atoms): 251 s on 8 vCPUs (AMD EPYC).", "searches for saddles and their ends with a learned potential, and not DFT (90 atoms): 86 s on one shared H100.", "single points on a second search's paths with the learned potential PET-MAD and D3(BJ) (90 atoms): 195 s on 4 vCPUs (AMD EPYC).", "r²SCAN+rVV10 relaxation, with the learned potential PET-MAD choosing the steps, 13 runs (84 to 90 atoms): 60 to 381 s each on 16 vCPUs (AMD EPYC, Intel Xeon).", "r²SCAN+rVV10 single point, with a search for lower electronic states, 18 runs (84 to 90 atoms): 136 to 601 s each on 16 vCPUs (AMD EPYC, AMD EPYC 9755, Intel Xeon, Intel Xeon 6975P-C).", "r²SCAN+rVV10 relaxation of a molecule in the DFT code, with the learned potential PET-MAD choosing the steps, 2 runs (3 atoms): 9 to 23 s each on 8 vCPUs (AMD EPYC, Intel Xeon).", "r²SCAN+rVV10 single point of a molecule in the DFT code, with a search for lower electronic states, 2 runs (3 atoms): 13 to 31 s each on 8 vCPUs (AMD EPYC, AMD EPYC 9755).", "r²SCAN+rVV10 search for saddles and their ends in the DFT code, with the learned potential PET-MAD choosing the steps (90 atoms): 1,992 s on 16 vCPUs (Intel Xeon).", "search for the lowest product with the learned potential PET-MAD and D3(BJ), 2 runs (87 to 90 atoms): 195 to 247 s each on 16 vCPUs (AMD EPYC, Intel Xeon).", "first guesses at the step's saddles with the learned potential PET-MAD and D3(BJ) (87 atoms): 267 s on 16 vCPUs (AMD EPYC).", "relaxations with a learned potential, and not DFT (87 atoms): 51 s on one shared H100.", "checks of the proposed structures with the learned potential PET-MAD and D3(BJ) (87 atoms): 15 s on 8 vCPUs (AMD EPYC).", "rev-vdW-DF2 single point of a molecule in the DFT code, with a search for lower electronic states, 2 runs (3 atoms): 9 to 14 s each on 8 vCPUs (AMD EPYC).", "RPBE single point of a molecule in the DFT code, with a search for lower electronic states, 2 runs (3 atoms): 6 to 9 s each on 8 vCPUs (AMD EPYC).", "HSE06-D3(BJ) single point of a molecule in the DFT code, with a search for lower electronic states, 2 runs (3 atoms): 11 to 15 s each on 8 vCPUs (AMD EPYC).", "ωB97M-V single point of a molecule in the DFT code, with a search for lower electronic states, 2 runs (3 atoms): 30 to 76 s each on 8 vCPUs (AMD EPYC, Intel Xeon).", "rev-vdW-DF2 single point, with a search for lower electronic states (84 atoms): 112 s on 16 vCPUs (Intel Xeon).", "RPBE single point, with a search for lower electronic states (84 atoms): 169 s on 16 vCPUs (Intel Xeon).", "HSE06-D3(BJ) single point, with a search for lower electronic states (84 atoms): 24 s on one H100.", "ωB97M-V single point, with a search for lower electronic states (84 atoms): 60 s on one H100.", "rev-vdW-DF2 single points on 5 structures in the DFT code, with a search for lower electronic states (90 atoms): 701 s on 16 vCPUs (AMD EPYC).", "RPBE single points on 5 structures in the DFT code, with a search for lower electronic states (90 atoms): 584 s on 16 vCPUs (AMD EPYC).", "HSE06-D3(BJ) single points on 5 structures in the DFT code, with a search for lower electronic states (90 atoms): 126 s on one H100.", "ωB97M-V single points on 5 structures in the DFT code, with a search for lower electronic states (90 atoms): 295 s on one H100.", "r²SCAN+rVV10 force constants by finite differences in the DFT code, 6 runs (84 to 90 atoms): 1,442 to 3,605 s each on 16 vCPUs (AMD EPYC 9755, Intel Xeon).", "r²SCAN+rVV10 force constants by finite differences in the DFT code, 2 runs (3 atoms): 32 to 43 s each on 8 vCPUs (AMD EPYC)."]}